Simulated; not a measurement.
{"formula": "YAuAl3", "space_group": "I4mm", "property": "orbital make-up of the electronic states", "method": {"name": "r²SCAN, with Löwdin's projections of the states", "program": "our DFT code", "known_error": "In our tests on 61 crystals, our DFT code and VASP agreed within 0.05 eV on a centre and 1 point on a share nine times in ten, but another choice of orbitals often changes a share by 10 to 60% of itself, and typically moves a centre by 0.1 eV, or by 0.3 for an early metal's d and 0.7 for a metal's p."}, "notes": ["Our DFT code projects the states on free atoms' orbitals, made orthogonal by Löwdin's method, and our own script averages over energy, so counts and shares are approximate.", "A shell's centre is the mean energy of the middle 80% of its filled states, over all its element's atoms, and its marks are the means around their 10% and 90% points. Its count includes its share of the bonds, so a formally empty shell has one too.", "Energies are from the Fermi level, and states are counted down to −12 eV, or −17 for Y 4d and Al 3p. A shell may have gaps between its marks, so its centre is a mean and needn't be a level. Weight in a distant band can pull a mark far out, and the centre too.", "Densities of states are of both spins, and are converged to about 5%, except beside narrow peaks and in dips. Those at the Fermi level are averaged over about 0.1 eV, so beside a steep edge they take in its tail.", "The rest of the states lies in shells that aren't named, such as most elements' outer s, or in no orbital, as between the atoms. Most metals' empty p shells aren't projected on, so their neighbours' counts and shares take in part of that weight.", "The d shell of Y is wide enough to take in part of the neighbours' states, so its weight in the filled states and at the Fermi level can be too high.", "These states are calculated without spin–orbit coupling, which would split Au 5d."], "structure": {"cell": {"a": 4.183, "c": 11.106}, "sites": [["Y", "2a", 0, 0, 0], ["Au", "2a", 0, 0, 0.371], ["Al", "2a", 0, 0, 0.5913], ["Al", "4b", 0, 0.5, 0.24]], "relaxed_in": "r²SCAN", "starting_structure": "a calculated one, made by putting other elements into a structure from the Materials Project or the Crystallography Open Database and relaxing it with the learned potential PET-OMat"}, "values": {"filled_shells": {"Y 4d": {"electrons_per_atom": 2.1, "centre_eV": -2.3, "lower_mark_eV": -6.5, "upper_mark_eV": -0.4}, "Au 5d": {"electrons_per_atom": 9.5, "centre_eV": -5.99, "lower_mark_eV": -6.8, "upper_mark_eV": -4.6}, "Al 3p": {"electrons_per_atom": 2.3, "centre_eV": -3.52, "lower_mark_eV": -7.7, "upper_mark_eV": -0.8}}, "states_at_the_fermi_level_per_eV_per_atom": 0.24, "mean_states_per_eV_per_atom_in_ranges_from_the_fermi_level": {"−1.5 to 0 eV": 0.4, "−0.3 to 0 eV": 0.28, "0 to 0.3 eV": 0.19, "0 to 1.5 eV": 0.35}, "shares_at_the_fermi_level_percent": {"Al 3p": 45, "Y 4d": 37, "Au 5d": 4, "the rest": 14}, "states_at_the_fermi_level_per_eV_per_atom_of_its_element": {"Y 4d": 0.45, "Au 5d": 0.047, "Al 3p": 0.18}}, "ground_state": {"method": "r²SCAN", "program": "our DFT code", "energy_above_hull_meV_per_atom": 0, "magnetic_order": "none"}, "notes_on_the_results": {"notes": ["Within 1.5 eV of the Fermi level the density of states, per eV and atom and averaged over about 0.1 eV, is highest (0.65) at +1.20 eV. Within 1.5 eV of the Fermi level it is lowest (0.15) at +0.30 eV."]}, "run_times": {"this_property": ["Our DFT code, r²SCAN single point with density of states (5 atoms, 9×9×9 k-mesh, 17×17×17 k-mesh for the density of states): 46 s on 4 vCPUs (AMD EPYC)."]}}